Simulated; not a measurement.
{"material": "amorphous La₉₀Ba₅Hf₅ oxide", "family": "amorphous high-κ oxides", "design": {"base": "La", "second": "Hf", "second_percent": 5, "third": "Ba", "third_percent": 5, "fourth": null, "fourth_percent": 0, "nitrogen": 0}, "nominal_atomic_percent": {"Ba": 2.0, "Hf": 2.0, "La": 36.0, "O": 60.0}, "method": "The learned potential PET-MAD-S 1.6 cooled 6 melts of about 100 atoms (starting temperature 3500 to 4100 K) at 76 to 250 K/ps, with its pressure corrected to DFT's, to 45% of their starting temperature, and then to 300 K in a few ps. r²SCAN+rVV10 then relaxed each glass's atoms and volume at 0 K. Springs kept the hot anions from pairing. So fast a quench leaves more disorder than a real glass has, and the composition may really crystallise or unmix. VASP then calculated the cells in r²SCAN+rVV10 at one k-point, without spin. A cell counts as relaxed if no force is over 0.15 eV/Å. A learned potential proposes how the ions follow a strain or a field, and directions in which it slides are pinned. That can leave one cell's modulus a fifth too high. The moduli are Voigt's averages, an upper bound. Neighbours are counted within 1.32 times the cation's usual distance to its three nearest anions, and their means are over the cations. The mean bond length averages each kind of bond's median. The formation energy is from the elements' crystals and molecules, whose runs had their own cutoff and k-meshes, with no correction. The electrons' responses are plain r²SCAN's. The spectrum is of independent electrons on a finer mesh, with the empty bands raised by HSE06's shift. Tauc's line is fitted where α is 30,000 to 200,000 per cm, and no gap is given where it ends well below the cells' lowest transitions. The index is at 633 nm, from ε∞ in a finite field, with that spectrum's dispersion.", "check_against_measurements": {"summary": "Against measurements on dense films and bulk glasses of oxides and oxynitrides, this method's mean error, and its root-mean-square error in a change, were: density 1% low and 5% (45 cases); Young's modulus 18% low and 21% (29 cases); index 1% high and 3% (34 cases); dielectric constant κ 3% low and 37% (76 cases); Tauc gap 13% low and 23% (31 cases, and 1 with no value). Over amorphous materials of all sorts, they were 1% high and 2% for 50 bond lengths, and 1% high and 13% for 53 coordination numbers. No formation energy or thermal conductivity was compared.", "properties": {"density": {"bar": "met", "least_change_taken_as_resolved": "12%"}, "Young's modulus": {"bar": "missed, with an error in a change of 21% (23% among films), against a bar of 11% and 64% for predicting no change", "least_change_taken_as_resolved": "26%"}, "refractive index": {"bar": "missed, with an error in a change of 4.1% among films, against a bar of 3.5% and 19% for predicting no change", "least_change_taken_as_resolved": "7%"}, "dielectric constant κ": {"bar": "missed, with an error in a change of 37% (45% among films), against a bar of 15% and 90% for predicting no change", "least_change_taken_as_resolved": "57%"}, "Tauc gap": {"bar": "missed, with an error in a change of 23%, against a bar of 9% and 39% for predicting no change", "least_change_taken_as_resolved": "26%"}, "mean bond length": {"bar": "missed, with an error in a change of 2.7% among films, against a bar of 2% and 22% for predicting no change", "least_change_taken_as_resolved": "4%"}, "mean coordination number": {"bar": "missed, with an error in a change of 13% (15% among films), against a bar of 10% and 69% for predicting no change", "least_change_taken_as_resolved": "17%"}}}, "known_limit": "In the comparison with measurements, five of nine films with much La or Zr had a calculated κ of 1.6 to 1.8 times the measured one, though two of LaLuO₃ had a third too little. So a rise in κ that comes from adding either may not be real.", "density_g_per_cm3": {"mean": 6.186, "standard_error": 0.057, "cells": 6}, "youngs_modulus_gpa": {"mean": 70.885, "standard_error": 4.326, "cells": 6}, "refractive_index": {"mean": 2.048, "standard_error": 0.011, "cells": 4}, "static_dielectric_constant": {"mean": 22.914, "standard_error": 1.279, "cells": 4}, "tauc_gap_ev": {"mean": 4.833, "standard_error": 0.063, "cells": 4}, "mean_coordination": {"mean": 6.104, "standard_error": 0.031, "cells": 6}, "mean_bond_length_angstrom": {"mean": 2.437, "standard_error": 0.003, "cells": 6}, "formation_energy_ev_per_atom": {"mean": -3.615, "standard_error": 0.004, "cells": 6}, "reuss_lower_bound_on_youngs_modulus_gpa": 60.137, "neighbours": {"Ba": {"O": {"number": 6.083, "median_distance_angstrom": 2.71}}, "Hf": {"O": {"number": 5.583, "median_distance_angstrom": 2.071}}, "La": {"O": {"number": 6.134, "median_distance_angstrom": 2.44}}, "O": {"Ba": {"number": 0.203, "median_distance_angstrom": 2.71}, "Hf": {"number": 0.186, "median_distance_angstrom": 2.071}, "La": {"number": 3.681, "median_distance_angstrom": 2.44}}}, "spectrum": {"note": "Near and below the gap it includes the defect states that so fast a quench leaves.", "photon_energy_ev": [3.8, 4.3, 4.8, 5.3, 5.8, 6.3, 6.8, 7.3, 7.8], "epsilon_2": [0.0, 0.014, 0.061, 0.305, 1.086, 2.324, 3.941, 5.157, 4.8]}, "notes_on_the_results": {"remarks": ["1 of the 6 melts showed Bragg peaks at first, and ended amorphous only when cooled again, faster.", "HSE06's highest filled and lowest empty levels at Γ, which may be a defect's, lie 4.85, 3.96, 4.73, 4.27 eV apart in the cells. It puts the six levels on each side of the gap 1.05 eV further apart, on average, than r²SCAN does.", "Tauc's line is fitted to the cells' mean r²SCAN spectrum of independent electrons, raised by that much, where α is 30,000 to 200,000 cm⁻¹. α first reaches 10,000 cm⁻¹ at 4.95 eV and 100,000 cm⁻¹ at 5.70 eV.", "The cells' own indices are 2.067, 2.037, 2.065, 2.022, and those cells' mean density is 6.138 g/cm³."]}, "run_times": ["melt and quench on the learned potential PET-MAD-S 1.6 (with VASP's single points, to correct its pressure), 6 runs (100 atoms): 4,330 to 23,404 s each on 4 vCPUs (AMD EPYC, Intel Xeon).", "r²SCAN+rVV10 relaxation in VASP, 6 runs (100 atoms): 646 to 5,078 s each on 16 vCPUs (AMD EPYC, Intel Xeon).", "r²SCAN response to a field in VASP, 4 runs (100 atoms): 3,561 to 5,313 s each on 16 vCPUs (AMD EPYC, Intel Xeon).", "r²SCAN+rVV10 force constants in VASP, 4 runs (100 atoms): 1,838 to 2,742 s each on 16 vCPUs (AMD EPYC, Intel Xeon).", "r²SCAN+rVV10 elastic constants in VASP, 6 runs (100 atoms): 2,102 to 5,603 s each on 16 vCPUs (AMD EPYC, Intel Xeon).", "HSE06 levels in VASP, 4 runs (100 atoms): 402 to 588 s each on 16 vCPUs (AMD EPYC).", "r²SCAN optical spectrum in VASP, 4 runs (100 atoms): 1,530 to 2,342 s each on 16 vCPUs (AMD EPYC, Intel Xeon).", "r²SCAN response to a field in VASP (again, by damped steps, as the Born charges had missed their sum rule) (100 atoms): 6,937 s on 16 vCPUs (AMD EPYC)."]}